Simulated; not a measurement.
{"formula": "LaFeB", "space_group": "P4/nmm", "property": "magnetic ground state among collinear orders", "method": {"name": "r²SCAN+rVV10", "program": "dft", "known_error": "On metals of V to Ni other than oxides and halides in our tests, it told rightly whether a magnet has a net moment or is an antiferromagnet in 82 of 96, made strong magnets' net moments 14% too large on average, and gave moments to 13 of 22 that have no magnetic order. Its competing phases and elements may have used any of our builds. Put on one zero, their energies agreed within 0.13 meV per atom in nine of ten, but about one magnetic run in fifty ended in another state."}, "notes": ["The moments are spins alone, and a site's is that within a sphere whose radius is about 0.4 of its atom's shortest bond.", "r²SCAN puts the magnetic metals Cr, Fe and Co too low in energy beside many of their compounds, so one that has been made can seem unstable, most of all where that element is among its competing phases.", "Plain r²SCAN's moments in the antiferromagnetic metals that we tested were about right where the measured ones are large, but 1 to 2 μB too high where those are about 2 μB or less. Plain r²SCAN also gives moments, small or large, to many metals that have no magnetic order."], "caution": "Some of these results are doubtful; see the notes after them.", "values": {"magnetic_order": "antiferromagnetic", "kind_of_order_is_decided_in_this_method": true, "net_moment_μB_per_formula_unit": 0.0, "site_moments_μB": {"La": [0.08, -0.08], "Fe": [1.84, -1.84], "B": [0.15, -0.15]}, "list_of_orders": [{"order": "the ground state's order (spins opposed in none of the Fe–Fe pairs at 2.44 Å and all at 9.19 Å)", "energy_meV_per_magnetic_atom": -15.6}, {"order": "spins opposed in none of the Fe–Fe pairs at 2.44 Å and half at 9.19 Å", "energy_meV_per_magnetic_atom": -8.4}, {"order": "parallel spins", "energy_meV_per_magnetic_atom": 0}, {"order": "spins opposed in 1/4 of the Fe–Fe pairs at 2.44 Å and all at 9.19 Å", "energy_meV_per_magnetic_atom": 127}, {"order": "spins opposed in all of the Fe–Fe pairs at 2.44 Å and none at 9.19 Å", "energy_meV_per_magnetic_atom": 311}]}, "structure": {"origin_choice": 2, "cell": {"a": 3.445, "c": 9.234}, "sites": [["La", "2c", 0.25, 0.25, 0.2915], ["Fe", "2a", 0.75, 0.25, 0], ["B", "2c", 0.25, 0.25, 0.8714]], "relaxed_in": "r²SCAN+rVV10", "starting_structure": "a calculated one, made by putting other elements into a structure from the Materials Project or the Crystallography Open Database and relaxing it with the learned potential PET-OMat"}, "ground_state": {"method": "r²SCAN+rVV10", "program": "dft", "energy_above_hull_meV_per_atom": 42}, "notes_on_the_results": {"notes": ["By their coarse meshes of k-points, the list's energies can be several meV off.", "The crystal's relaxation moved far from the starting structure.", "Spins are parallel out to 8.78 Å, and opposed in all of the Fe–Fe pairs at 9.23 Å and in all at 9.55 Å. The spins form alternating (001) layers, 9.2 Å apart.", "This is the lowest state found from 22 collinear starts. The list's distances and energies, per Fe, are from rougher runs with fewer k-points, on the structure relaxed from parallel spins. With the two compared states relaxed and with the full k-points, this state lies 16.2 meV per Fe below parallel spins. The list leaves out further states, from +167 up."]}}